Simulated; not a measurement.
{"formula": "SiP2", "space_group": "Pbam", "property": "shifts of the vibrations at Γ with pressure", "method": {"name": "harmonic modes at Γ, from force constants by displacements in r²SCAN+rVV10, in cells with 2% less and more volume, with the shape and atoms relaxed", "program": "The DFT code, with our own scripts for the modes and their slopes", "known_error": "In our tests on 14 insulators without moments, half of 62 measured slopes, all under 10 cm⁻¹ per GPa, were met within 0.4, and nine in ten within 1.1."}, "notes": ["A Grüneisen parameter is −d ln ν/d ln V, and a slope is that times the frequency over the bulk modulus, both at zero pressure and 0 K.", "Under 50 cm⁻¹ neither a Grüneisen parameter nor a slope counts as a value, since a small error in the forces can change them much.", "In our tests, two codes' Grüneisen parameters differed by up to 0.15 for lines above 170 cm⁻¹, and mostly by up to 0.4 for those from 90 to 150, and none under 90 was compared. For a line near 90 cm⁻¹ that pressure softens fast, they were −5.9 and −4.4.", "Polar modes are taken at their transverse frequencies.", "The remaining notes are on the crystal's structure and ground state.", "The gap in r²SCAN+rVV10 is typically 20 to 30% too narrow, by our tests."], "structure": {"cell": {"a": 9.917, "b": 14.535, "c": 3.439}, "sites": [["Si", "4g", 0.093, 0.1505, 0], ["Si", "4h", 0.1895, 0.7661, 0.5], ["P", "4g", 0.1709, 0.2959, 0], ["P", "4g", 0.2277, 0.5529, 0], ["P", "4h", 0.0422, 0.8849, 0.5], ["P", "4h", 0.1109, 0.6145, 0.5]], "relaxed_in": "r²SCAN+rVV10", "starting_structure": "a calculated one from the Materials Project"}, "values": {"highest_mode_slope_cm-1_per_GPa": 2.6, "highest_mode_gruneisen_parameter": 0.09, "least_gruneisen_parameter_of_modes_from_50_cm-1": -0.16, "modes": [{"frequency_cm-1": 22, "symmetry": "B2g", "allowed_in": "Raman", "gruneisen_parameter": null, "slope_cm-1_per_GPa": null, "kinetic_energy_and_motion": "P 68%, Si 32%"}, {"frequency_cm-1": 32, "symmetry": "Ag", "allowed_in": "Raman", "gruneisen_parameter": null, "slope_cm-1_per_GPa": null, "kinetic_energy_and_motion": "P 67%, Si 33%"}, {"frequency_cm-1": 57, "symmetry": "B1g", "allowed_in": "Raman", "gruneisen_parameter": 5.2, "slope_cm-1_per_GPa": 16.0, "kinetic_energy_and_motion": "P 69%, Si 31%"}, {"frequency_cm-1": 76, "symmetry": "B3u", "allowed_in": "infrared", "gruneisen_parameter": 1.3, "slope_cm-1_per_GPa": 5.4, "kinetic_energy_and_motion": "P 74%, Si 26%"}, {"frequency_cm-1": 84, "symmetry": "Ag", "allowed_in": "Raman", "gruneisen_parameter": 2.1, "slope_cm-1_per_GPa": 9.4, "kinetic_energy_and_motion": "P 74%, Si 26%"}, {"frequency_cm-1": 97, "symmetry": "B2u", "allowed_in": "infrared", "gruneisen_parameter": -0.1, "slope_cm-1_per_GPa": -0.6, "kinetic_energy_and_motion": "P 73%, Si 27%"}, {"frequency_cm-1": 97, "symmetry": "Au", "allowed_in": "neither Raman nor infrared", "gruneisen_parameter": 0.7, "slope_cm-1_per_GPa": 3.6, "kinetic_energy_and_motion": "P 80%, Si 20%"}, {"frequency_cm-1": 99, "symmetry": "B1g", "allowed_in": "Raman", "gruneisen_parameter": 0.1, "slope_cm-1_per_GPa": 0.6, "kinetic_energy_and_motion": "P 72%, Si 28%"}, {"frequency_cm-1": 102, "symmetry": "B3g", "allowed_in": "Raman", "gruneisen_parameter": 1.0, "slope_cm-1_per_GPa": 5.6, "kinetic_energy_and_motion": "P 80%, Si 20%"}, {"frequency_cm-1": 114, "symmetry": "Ag", "allowed_in": "Raman", "gruneisen_parameter": 0.8, "slope_cm-1_per_GPa": 5.0, "kinetic_energy_and_motion": "P 73%, Si 27%"}, {"frequency_cm-1": 124, "symmetry": "B3u", "allowed_in": "infrared", "gruneisen_parameter": 0.8, "slope_cm-1_per_GPa": 5.7, "kinetic_energy_and_motion": "P 70%, Si 30%"}, {"frequency_cm-1": 130, "symmetry": "B2u", "allowed_in": "infrared", "gruneisen_parameter": 0.0, "slope_cm-1_per_GPa": 0.2, "kinetic_energy_and_motion": "P 77%, Si 23%"}, {"frequency_cm-1": 134, "symmetry": "B1g", "allowed_in": "Raman", "gruneisen_parameter": 0.5, "slope_cm-1_per_GPa": 3.3, "kinetic_energy_and_motion": "P 79%, Si 21%"}, {"frequency_cm-1": 149, "symmetry": "B2g", "allowed_in": "Raman", "gruneisen_parameter": 0.1, "slope_cm-1_per_GPa": 0.4, "kinetic_energy_and_motion": "P 85%"}, {"frequency_cm-1": 152, "symmetry": "B1u", "allowed_in": "infrared", "gruneisen_parameter": 0.2, "slope_cm-1_per_GPa": 1.4, "kinetic_energy_and_motion": "P 85%"}, {"frequency_cm-1": 153, "symmetry": "Au", "allowed_in": "neither Raman nor infrared", "gruneisen_parameter": 0.0, "slope_cm-1_per_GPa": -0.1, "kinetic_energy_and_motion": "P 57%, Si 43%"}, {"frequency_cm-1": 153, "symmetry": "B3g", "allowed_in": "Raman", "gruneisen_parameter": 0.0, "slope_cm-1_per_GPa": 0.3, "kinetic_energy_and_motion": "P 57%, Si 43%"}, {"frequency_cm-1": 160, "symmetry": "B3g", "allowed_in": "Raman", "gruneisen_parameter": 0.0, "slope_cm-1_per_GPa": 0.1, "kinetic_energy_and_motion": "P 69%, Si 31%"}, {"frequency_cm-1": 163, "symmetry": "Au", "allowed_in": "neither Raman nor infrared", "gruneisen_parameter": 0.1, "slope_cm-1_per_GPa": 1.2, "kinetic_energy_and_motion": "P 70%, Si 30%"}, {"frequency_cm-1": 179, "symmetry": "B1u", "allowed_in": "infrared", "gruneisen_parameter": 0.01, "slope_cm-1_per_GPa": 0.1, "kinetic_energy_and_motion": "P 54%, Si 46%"}, {"frequency_cm-1": 179, "symmetry": "B2g", "allowed_in": "Raman", "gruneisen_parameter": 0.04, "slope_cm-1_per_GPa": 0.4, "kinetic_energy_and_motion": "P 54%, Si 46%"}, {"frequency_cm-1": 210, "symmetry": "B1g", "allowed_in": "Raman", "gruneisen_parameter": 0.03, "slope_cm-1_per_GPa": 0.4, "kinetic_energy_and_motion": "P 65%, Si 35%"}, {"frequency_cm-1": 210, "symmetry": "B2u", "allowed_in": "infrared", "gruneisen_parameter": -0.08, "slope_cm-1_per_GPa": -0.9, "kinetic_energy_and_motion": "P 62%, Si 38%"}, {"frequency_cm-1": 220, "symmetry": "Ag", "allowed_in": "Raman", "gruneisen_parameter": -0.16, "slope_cm-1_per_GPa": -1.9, "kinetic_energy_and_motion": "P 68%, Si 32%"}, {"frequency_cm-1": 220, "symmetry": "B3u", "allowed_in": "infrared", "gruneisen_parameter": -0.08, "slope_cm-1_per_GPa": -1.0, "kinetic_energy_and_motion": "P 74%, Si 26%"}, {"frequency_cm-1": 224, "symmetry": "B3u", "allowed_in": "infrared", "gruneisen_parameter": 0.03, "slope_cm-1_per_GPa": 0.4, "kinetic_energy_and_motion": "P 71%, Si 29%"}, {"frequency_cm-1": 231, "symmetry": "B1g", "allowed_in": "Raman", "gruneisen_parameter": 0.09, "slope_cm-1_per_GPa": 1.2, "kinetic_energy_and_motion": "P 72%, Si 28%"}, {"frequency_cm-1": 231, "symmetry": "B2u", "allowed_in": "infrared", "gruneisen_parameter": 0.03, "slope_cm-1_per_GPa": 0.4, "kinetic_energy_and_motion": "P 77%, Si 23%"}, {"frequency_cm-1": 233, "symmetry": "Ag", "allowed_in": "Raman", "gruneisen_parameter": 0.36, "slope_cm-1_per_GPa": 4.5, "kinetic_energy_and_motion": "P 76%, Si 24%"}, {"frequency_cm-1": 298, "symmetry": "B3u", "allowed_in": "infrared", "gruneisen_parameter": 0.01, "slope_cm-1_per_GPa": 0.1, "kinetic_energy_and_motion": "P 96%"}, {"frequency_cm-1": 301, "symmetry": "Ag", "allowed_in": "Raman", "gruneisen_parameter": 0.07, "slope_cm-1_per_GPa": 1.1, "kinetic_energy_and_motion": "P 96%"}, {"frequency_cm-1": 307, "symmetry": "B2u", "allowed_in": "infrared", "gruneisen_parameter": 0.05, "slope_cm-1_per_GPa": 0.8, "kinetic_energy_and_motion": "P 95%"}, {"frequency_cm-1": 312, "symmetry": "B1g", "allowed_in": "Raman", "gruneisen_parameter": 0.19, "slope_cm-1_per_GPa": 3.1, "kinetic_energy_and_motion": "P 94%"}, {"frequency_cm-1": 332, "symmetry": "B1g", "allowed_in": "Raman", "gruneisen_parameter": 0.26, "slope_cm-1_per_GPa": 4.6, "kinetic_energy_and_motion": "P 97%"}, {"frequency_cm-1": 337, "symmetry": "B2u", "allowed_in": "infrared", "gruneisen_parameter": 0.33, "slope_cm-1_per_GPa": 6.0, "kinetic_energy_and_motion": "P 96%"}, {"frequency_cm-1": 362, "symmetry": "B3u", "allowed_in": "infrared", "gruneisen_parameter": 0.16, "slope_cm-1_per_GPa": 3.1, "kinetic_energy_and_motion": "P 99%"}, {"frequency_cm-1": 364, "symmetry": "Ag", "allowed_in": "Raman", "gruneisen_parameter": 0.21, "slope_cm-1_per_GPa": 4.1, "kinetic_energy_and_motion": "P 99%"}, {"frequency_cm-1": 396, "symmetry": "B1u", "allowed_in": "infrared", "gruneisen_parameter": 0.0, "slope_cm-1_per_GPa": 0.1, "kinetic_energy_and_motion": "P 100%; stretches P–P"}, {"frequency_cm-1": 396, "symmetry": "B2g", "allowed_in": "Raman", "gruneisen_parameter": 0.0, "slope_cm-1_per_GPa": 0.1, "kinetic_energy_and_motion": "P 100%; stretches P–P"}, {"frequency_cm-1": 396, "symmetry": "Au", "allowed_in": "neither Raman nor infrared", "gruneisen_parameter": 0.01, "slope_cm-1_per_GPa": 0.3, "kinetic_energy_and_motion": "P 100%; stretches P–P"}, {"frequency_cm-1": 397, "symmetry": "B3g", "allowed_in": "Raman", "gruneisen_parameter": 0.01, "slope_cm-1_per_GPa": 0.3, "kinetic_energy_and_motion": "P 100%; stretches P–P"}, {"frequency_cm-1": 435, "symmetry": "B3u", "allowed_in": "infrared", "gruneisen_parameter": 0.05, "slope_cm-1_per_GPa": 1.1, "kinetic_energy_and_motion": "P 77%, Si 23%; stretches P–P"}, {"frequency_cm-1": 435, "symmetry": "Ag", "allowed_in": "Raman", "gruneisen_parameter": 0.06, "slope_cm-1_per_GPa": 1.3, "kinetic_energy_and_motion": "P 76%, Si 24%; stretches P–P"}, {"frequency_cm-1": 437, "symmetry": "B2u", "allowed_in": "infrared", "gruneisen_parameter": 0.1, "slope_cm-1_per_GPa": 2.4, "kinetic_energy_and_motion": "P 64%, Si 36%; stretches Si–P"}, {"frequency_cm-1": 440, "symmetry": "B1g", "allowed_in": "Raman", "gruneisen_parameter": 0.12, "slope_cm-1_per_GPa": 2.8, "kinetic_energy_and_motion": "P 69%, Si 31%; stretches Si–P and P–P"}, {"frequency_cm-1": 452, "symmetry": "B2u", "allowed_in": "infrared", "gruneisen_parameter": 0.07, "slope_cm-1_per_GPa": 1.7, "kinetic_energy_and_motion": "P 75%, Si 25%"}, {"frequency_cm-1": 453, "symmetry": "B1g", "allowed_in": "Raman", "gruneisen_parameter": 0.09, "slope_cm-1_per_GPa": 2.3, "kinetic_energy_and_motion": "P 71%, Si 29%; stretches Si–P and P–P"}, {"frequency_cm-1": 462, "symmetry": "Ag", "allowed_in": "Raman", "gruneisen_parameter": 0.12, "slope_cm-1_per_GPa": 3.0, "kinetic_energy_and_motion": "P 51%, Si 49%; stretches Si–P"}, {"frequency_cm-1": 463, "symmetry": "B3u", "allowed_in": "infrared", "gruneisen_parameter": 0.16, "slope_cm-1_per_GPa": 4.0, "kinetic_energy_and_motion": "Si 51%, P 49%; stretches Si–P"}, {"frequency_cm-1": 465, "symmetry": "B1u", "allowed_in": "infrared", "gruneisen_parameter": 0.17, "slope_cm-1_per_GPa": 4.2, "kinetic_energy_and_motion": "Si 53%, P 47%; stretches Si–P"}, {"frequency_cm-1": 465, "symmetry": "B2g", "allowed_in": "Raman", "gruneisen_parameter": 0.17, "slope_cm-1_per_GPa": 4.2, "kinetic_energy_and_motion": "Si 53%, P 47%; stretches Si–P"}, {"frequency_cm-1": 468, "symmetry": "B3g", "allowed_in": "Raman", "gruneisen_parameter": 0.14, "slope_cm-1_per_GPa": 3.5, "kinetic_energy_and_motion": "Si 53%, P 47%; stretches Si–P"}, {"frequency_cm-1": 469, "symmetry": "Au", "allowed_in": "neither Raman nor infrared", "gruneisen_parameter": 0.14, "slope_cm-1_per_GPa": 3.6, "kinetic_energy_and_motion": "Si 53%, P 47%; stretches Si–P"}, {"frequency_cm-1": 478, "symmetry": "Ag", "allowed_in": "Raman", "gruneisen_parameter": 0.17, "slope_cm-1_per_GPa": 4.3, "kinetic_energy_and_motion": "Si 53%, P 47%; stretches Si–P"}, {"frequency_cm-1": 479, "symmetry": "B3u", "allowed_in": "infrared", "gruneisen_parameter": 0.19, "slope_cm-1_per_GPa": 5.0, "kinetic_energy_and_motion": "Si 53%, P 47%; stretches Si–P"}, {"frequency_cm-1": 485, "symmetry": "Au", "allowed_in": "neither Raman nor infrared", "gruneisen_parameter": 0.12, "slope_cm-1_per_GPa": 3.1, "kinetic_energy_and_motion": "Si 53%, P 47%; stretches Si–P"}, {"frequency_cm-1": 485, "symmetry": "B3g", "allowed_in": "Raman", "gruneisen_parameter": 0.13, "slope_cm-1_per_GPa": 3.4, "kinetic_energy_and_motion": "Si 53%, P 47%; stretches Si–P"}, {"frequency_cm-1": 490, "symmetry": "B1u", "allowed_in": "infrared", "gruneisen_parameter": 0.1, "slope_cm-1_per_GPa": 2.6, "kinetic_energy_and_motion": "Si 55%, P 45%; stretches Si–P"}, {"frequency_cm-1": 490, "symmetry": "B2g", "allowed_in": "Raman", "gruneisen_parameter": 0.11, "slope_cm-1_per_GPa": 3.0, "kinetic_energy_and_motion": "Si 55%, P 45%; stretches Si–P"}, {"frequency_cm-1": 495, "symmetry": "Ag", "allowed_in": "Raman", "gruneisen_parameter": 0.09, "slope_cm-1_per_GPa": 2.4, "kinetic_energy_and_motion": "Si 59%, P 41%; stretches Si–P"}, {"frequency_cm-1": 496, "symmetry": "B3u", "allowed_in": "infrared", "gruneisen_parameter": 0.07, "slope_cm-1_per_GPa": 1.8, "kinetic_energy_and_motion": "Si 59%, P 41%; stretches Si–P"}, {"frequency_cm-1": 497, "symmetry": "B2u", "allowed_in": "infrared", "gruneisen_parameter": 0.04, "slope_cm-1_per_GPa": 1.1, "kinetic_energy_and_motion": "Si 62%, P 38%; stretches Si–P"}, {"frequency_cm-1": 500, "symmetry": "B1g", "allowed_in": "Raman", "gruneisen_parameter": 0.04, "slope_cm-1_per_GPa": 1.0, "kinetic_energy_and_motion": "Si 64%, P 36%; stretches Si–P"}, {"frequency_cm-1": 508, "symmetry": "B1g", "allowed_in": "Raman", "gruneisen_parameter": 0.09, "slope_cm-1_per_GPa": 2.5, "kinetic_energy_and_motion": "Si 62%, P 38%; stretches Si–P"}, {"frequency_cm-1": 509, "symmetry": "B2u", "allowed_in": "infrared", "gruneisen_parameter": 0.11, "slope_cm-1_per_GPa": 2.9, "kinetic_energy_and_motion": "Si 63%, P 37%; stretches Si–P"}, {"frequency_cm-1": 519, "symmetry": "B3u", "allowed_in": "infrared", "gruneisen_parameter": 0.09, "slope_cm-1_per_GPa": 2.7, "kinetic_energy_and_motion": "Si 67%, P 33%; stretches Si–P"}, {"frequency_cm-1": 522, "symmetry": "Ag", "allowed_in": "Raman", "gruneisen_parameter": 0.12, "slope_cm-1_per_GPa": 3.4, "kinetic_energy_and_motion": "Si 68%, P 32%; stretches Si–P"}, {"frequency_cm-1": 540, "symmetry": "B2u", "allowed_in": "infrared", "gruneisen_parameter": 0.07, "slope_cm-1_per_GPa": 2.1, "kinetic_energy_and_motion": "Si 63%, P 37%; stretches Si–P"}, {"frequency_cm-1": 540, "symmetry": "B1g", "allowed_in": "Raman", "gruneisen_parameter": 0.09, "slope_cm-1_per_GPa": 2.6, "kinetic_energy_and_motion": "Si 63%, P 37%; stretches Si–P"}], "bulk_modulus_GPa": 18, "percent_change_of_axes_for_1_percent_of_volume": {"a": 0.5, "b": 0.46, "c": 0.04}}, "measured": ["Measured on SiP2 (phase not stated): bulk modulus 128.4 GPa (298 K)."], "ground_state": {"method": "r²SCAN+rVV10", "program": "dft", "energy_above_hull_meV_per_atom": 23, "magnetic_order": "none"}, "notes_on_the_results": {"notes": ["A separate calculation of its harmonic spectrum, by frozen waves, found no imaginary mode at its own wavevectors.", "The remaining notes are on the crystal's structure and ground state.", "The crystal lies 23 meV per atom above another structure of this formula, a measured one (COD 8104412) in space group Pa-3, whose strongest bonds, judged by their lengths, form a three-dimensional network."]}, "run_times": {"this_property": ["r²SCAN+rVV10 relaxation in a fixed cell, 6 runs (24 atoms, 84 k-points): from 11 s (2 steps) to 32 s (7 steps) on 16 vCPUs (AMD EPYC), summing to 2.0 min.", "r²SCAN+rVV10 finite-difference Γ-point phonons with their ground state (24 atoms, 60 k-points): 2.7 min on 16 vCPUs (AMD EPYC).", "r²SCAN+rVV10 finite-difference Γ-point phonons with their ground state, 3 runs (24 atoms, 192 k-points): 4.1 to 14 min each on 16 vCPUs, summing to 24 min.", "Together these used 7.7 vCPU-hours."]}}